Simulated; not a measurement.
{"step": "HCN* → CH* + N*", "covered_by": "Al*, 13 in the cell, or 14.3 a nm²", "face": "CoAl(110)", "about": "Part of a network of reactions for the thermal atomic layer deposition of CoAl on itself. The slab was cut from the crystal at rev-vdW-DF2's lattice (a = 2.839 Å), and is 6.2 Å thick, with its lowest 50% of atoms held and Al and Co outermost. It's the face that NiAl and RhAl have lowest in rev-vdW-DF2, and its surface energy is 5% above that of CoAl's own lowest, (210), at the middle of the film's range of chemical potentials. In rev-vdW-DF2's tests of this slab with Cl, CO and an adatom, a finer k-mesh than the energies' moved an energy of adsorption by up to 0.02 eV (0.8%), a wider cell (where the site was the same) by 0.006 eV (0.3%), and more held layers by 0.04 eV (1.9%), where the percentages are of those energies' mean size. The clean slab has no moment in rev-vdW-DF2, but r²SCAN+rVV10 has a magnetic state that is 41 meV an atom lower, which isn't used.", "method": "Plane-wave PAW DFT in our DFT code. rev-vdW-DF2 made the structures and vibrations, from starts that learned potentials proposed, and r²SCAN+rVV10, optB88-vdW and RPBE are single points on those structures. optB88-vdW is close kin to rev-vdW-DF2, so their agreement shows little. RPBE has no dispersion, so it binds large fragments too weakly, to the slab and to each other. A star marks what is adsorbed. Energies are electronic, with no zero-point energy unless they say so. PET-MAD ran with D3 dispersion. The slab is Al32Co32, with its lowest 32 atoms held, in a cell of 0.91 nm² by 25 Å, with a dipole correction. Its k-mesh is 2×2 shifted for structures and 3×3 shifted for energies, which are extrapolated from a Gaussian smearing of 0.2 eV. Each energy had a search for lower electronic states. rev-vdW-DF2's also tested for a magnet, and the other methods have spin only where it found one. In a bond or a structure the slab's atoms are marked (s) and the layer's (l), and z is from the slab's highest atom under the layer alone. Atoms count as bonded within 1.22 times the sum of their covalent radii plus 0.1 Å, and hollows of different stacking aren't told apart. Wavenumbers are with the slab held still, so by the reduced mass the stretch of a bond to one of its atoms is too low, by up to about half where that atom is much the lighter. The layer is held still too, so the stretch of a heavy atom's bond to one of its light atoms can be several times too low. The layer serves as the surface. Its atoms stay near their places in the lowest arrangement found in which all touch the slab, and none of the slab's moves by over about 1.8 Å. Each energy is taken against that layer alone. Whatever the equation names is added to the whole layer. Whether such a layer would form, or last at a process's temperature, isn't tested here. Each reactant and product is at its lowest found, in a cell of its own with the whole layer.", "the_layer_alone_in_rev-vdW-DF2": {"copies_by_their_bonds": {"Al to 2 Al and 2 Co": 8, "Al to 2 Al": 3, "no bond to the slab": 2}, "contacts_of_bonding_length_between_copies": {"Al–Al": 30}}, "search": "The learned potential PET-MAD began 18 scans and 40 guesses with the bonds half made, and refined the lowest. DFT tried 3 of its lowest paths, and a lower one may exist. Moves between sites are taken to be faster than the step.", "known_errors": ["Against 15 barriers of small molecules on Ru, Rh, Ir and NiAl, derived from measurements (three are those of functionals that match molecular beams, one of them RPBE), the mean absolute error was 0.41 eV (46% of the mean size) in rev-vdW-DF2, 0.50 (55%) in r²SCAN+rVV10, 0.35 (39%) in optB88-vdW and 0.16 (18%) in RPBE. On average rev-vdW-DF2 put the 7 from the gas 0.56 eV (77%) too low, the 5 splittings on the surface 0.29 eV (31%) too low and the 3 recombinations 0.28 eV (22%) too high. In rev-vdW-DF2, 29 differences between them of over 0.2 eV (0.87 on average) were 58% off, and 86% had the right sign. So rev-vdW-DF2 missed our pass mark (0.2 eV and 25%, with differences under 50% off and 85% right in sign). RPBE met it. Trends between faces are barely tested. No measured case had a halogen, a precursor or a large ligand, or was on Mo or a silicide.", "That check is of clean faces. Among spectators only two values were checked, water's binding among O on Ru and CO's barrier to burning among O on Rh (with 0.44 of a layer, against the measured 0.5), and the mean absolute error was 0.18 eV (20% of the mean size) in rev-vdW-DF2, 0.33 (37%) in r²SCAN+rVV10, 0.18 (21%) in optB88-vdW and 0.27 (30%) in RPBE. These are too few for a pass.", "A lower arrangement may exist. A fragment that is no step's reactant has seldom had such a start.", "Of 161 random states and tops on covered faces, a search twice as long from another seed found one lower by over 0.1 eV for 29 (18%), by 1.12 eV at most, and only a higher one for 25. It found one for 1 of the 2 that had none.", "In 14 random cases with no spin in the narrower cells, VASP's r²SCAN+rVV10 gave the saddles' heights over their two ends within 0.008 eV of this program's on average (1.0% of their mean size), and 0.04 eV at worst."], "outcome": "The top is a saddle that was converged on DFT's forces, with a negative curvature along its mode. DFT relaxations from its two sides gave the structures before and after it. Those could stop at 0.05 eV/Å, so either may be a shelf and no true minimum.", "top_above_the_reactants_eV": {"covered": {"rev-vdW-DF2": 0.89, "r²SCAN+rVV10": 0.82, "optB88-vdW": 0.87, "RPBE": 0.96, "range": "0.14 eV, 16% of their mean size (0.07 eV without RPBE)"}, "clean": {"rev-vdW-DF2": 1.6, "r²SCAN+rVV10": 1.75, "optB88-vdW": 1.55, "RPBE": 1.61}}, "top_above_the_free_molecule_eV": {"covered": {"rev-vdW-DF2": -0.81, "r²SCAN+rVV10": -0.84, "optB88-vdW": -0.92, "RPBE": -0.03, "range": "0.89 eV, 137% of their mean size (0.11 eV without RPBE)", "signs": "too near zero to tell"}, "clean": {"rev-vdW-DF2": -0.68, "r²SCAN+rVV10": -0.92, "optB88-vdW": -0.62, "RPBE": 0.14}}, "top_above_the_products_eV": {"covered": {"rev-vdW-DF2": 2.52, "r²SCAN+rVV10": 2.62, "optB88-vdW": 2.66, "RPBE": 2.34, "range": "0.32 eV, 13% of their mean size (0.14 eV without RPBE)"}, "clean": {"rev-vdW-DF2": 1.6, "r²SCAN+rVV10": 1.75, "optB88-vdW": 1.53, "RPBE": 1.48}}, "reaction_energy_eV": {"covered": {"rev-vdW-DF2": -1.63, "r²SCAN+rVV10": -1.8, "optB88-vdW": -1.79, "RPBE": -1.38, "range": "0.42 eV, 25% of their mean size (0.17 eV without RPBE)", "signs": "agree"}, "clean": {"rev-vdW-DF2": 0.0, "r²SCAN+rVV10": 0.0, "optB88-vdW": 0.02, "RPBE": 0.13}}, "rise_of_the_top_from_the_clean_face_eV": {"rev-vdW-DF2": -0.13, "r²SCAN+rVV10": 0.07, "optB88-vdW": -0.3, "RPBE": -0.17, "range": "0.37 eV, 221% of their mean size (0.37 eV without RPBE)", "signs": "differ"}, "rates": {"about": "By transition-state theory, at kT/h over the highest in free energy of the top and the two sides, with no tunnelling, diffusion or count of equivalent paths. Where two fragments meet, a constant is per site, and is to be multiplied by both coverages. The adsorbate's atoms vibrate harmonically on a rigid slab, with imaginary modes and those under 50 cm⁻¹ raised to that, which understates the entropy of what is loosely bound. They leave out the layer's own vibrations and the entropy of its arrangements.", "°C": [200, 300, 400], "forward": {"rev-vdW-DF2_zero_point_change_to_the_top_eV": -0.07, "rev-vdW-DF2_prefactor_over_the_top_at_300_°C_per_s": "1.2e+13", "log10_rate_constant_per_s": {"rev-vdW-DF2": [4.3, 5.9, 7.0], "r²SCAN+rVV10": [5.0, 6.5, 7.5], "optB88-vdW": [4.5, 6.1, 7.2], "RPBE": [3.6, 5.3, 6.5], "range": [1.4, 1.2, 1.0], "range_without_RPBE": [0.7, 0.6, 0.5]}}, "backward": {"rev-vdW-DF2_zero_point_change_to_the_top_eV": -0.04, "rev-vdW-DF2_prefactor_over_the_top_at_300_°C_per_s": "1.1e+13", "log10_rate_constant_per_s": {"rev-vdW-DF2": [-13.4, -8.7, -5.5], "r²SCAN+rVV10": [-14.5, -9.6, -6.2], "optB88-vdW": [-14.9, -10.0, -6.5], "RPBE": [-11.4, -7.1, -4.1], "range": [3.5, 2.9, 2.4], "range_without_RPBE": [1.5, 1.3, 1.0]}}, "from_the_gas": {"about": "Of an ideal gas that is trapped at every collision, and then either leaves or takes this step, on 15 sites a nm².", "collisions_per_site_and_s_at_10_Pa": [16000.0, 14000.0, 13000.0], "log10_chance_per_collision": {"rev-vdW-DF2": [0.0, 0.0, 0.0], "r²SCAN+rVV10": [0.0, 0.0, 0.0], "optB88-vdW": [0.0, 0.0, 0.0], "RPBE": [-3.5, -3.6, -3.6], "range": [3.5, 3.6, 3.6], "range_without_RPBE": [0.0, 0.0, 0.0]}}}, "in_rev-vdW-DF2": {"apart": {"HCN*": "C to 2 Al; N to 3 Al", "CH*": "C to 4 Al", "N*": "N to 4 Al"}, "along_the_path": {"before": {"eV_against_the_top_on_the_structures_mesh": -0.47, "parting_C1–N3_Å": 1.48, "bonded": "C to 3 Al; N to 3 Al"}, "top": {"eV_against_the_top_on_the_structures_mesh": 0.0, "parting_C1–N3_Å": 1.92, "bonded": "C to 4 Al; N to 3 Al"}, "after": {"eV_against_the_top_on_the_structures_mesh": -2.3, "parting_C1–N3_Å": 2.88, "bonded": "C to 4 Al; N to 4 Al"}}, "at_the_top": {"bonds_to_the_slab_Å": {"C1–Al(l)": [2.04, 2.06, 2.26, 2.41], "N3–Al(l)": [1.84, 1.9, 1.93]}, "own_bonds_Å": {"C1–H2": 1.1}, "bader_charge_e": -3.59, "bader_charges_e": {"C1": -1.66, "H2": 0.06, "N3": -1.99}, "work_function_eV": {"the_layer_alone": 4.09, "with_it": 3.92}, "wavenumbers_cm-1": "389i 240 392 428 459 575 708 882 2970", "structure_Å": "C1 0.00 0.00 3.57; H2 -0.05 -0.22 4.65; N3 1.85 0.50 3.39; Al(l) -1.41 1.37 3.04; Al(l) 1.06 1.37 1.89; Al(l) 1.76 -1.27 2.91; Al(l) -0.73 -1.04 1.94; Al(l) 3.57 1.31 3.08"}}, "notes_on_the_results": {"doubts": ["CH* moves an atom of the slab or the layer by 0.77 Å, so it doesn't simply lie on the face as that was cut.", "N* moves an atom of the slab or the layer by 0.79 Å, so it doesn't simply lie on the face as that was cut."]}, "run_times": ["a search for a fragment's layers with the learned potential PET-MAD (84 atoms): 1,540 s on 16 vCPUs (AMD EPYC).", "anneals by molecular dynamics, and relaxations with a learned potential, and not DFT (77 atoms): 107 s on one shared H100.", "relaxations with a learned potential, and not DFT (77 atoms): 1 s on one shared H100.", "rev-vdW-DF2 relaxation of a slab in our DFT code, 5 runs (77 atoms): 40 to 51 s each on 16 vCPUs (AMD EPYC).", "rev-vdW-DF2 single point on a slab in our DFT code, with a search for lower electronic states, 4 runs (77 to 80 atoms): 25 to 481 s each on 16 vCPUs (AMD EPYC).", "a search for a fragment's poses with the learned potential PET-MAD (80 atoms): 243 s on 16 vCPUs (Intel Xeon).", "a search for a step's saddles with the learned potential PET-MAD (80 atoms): 479 s on 16 vCPUs (AMD EPYC).", "rev-vdW-DF2 search for a saddle and its ends in our DFT code, with the learned potential PET-MAD choosing the steps (80 atoms): 1,287 s on 16 vCPUs (Intel Xeon).", "r²SCAN+rVV10 single point on a slab in our DFT code, with a search for lower electronic states, 2 runs (77 to 80 atoms): 89 to 115 s each on 16 vCPUs (AMD EPYC).", "optB88-vdW single point on a slab in our DFT code, with a search for lower electronic states, 2 runs (77 to 80 atoms): 29 to 34 s each on 16 vCPUs (AMD EPYC).", "RPBE single point on a slab in our DFT code, with a search for lower electronic states, 2 runs (77 to 80 atoms): 29 to 82 s each on 16 vCPUs (AMD EPYC, Intel Xeon).", "rev-vdW-DF2 force constants of an adsorbate by finite differences in our DFT code (80 atoms): 152 s on 16 vCPUs (AMD EPYC)."]}